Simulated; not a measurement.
{"formula": "KCaTaS4", "space_group": "P2_1/m", "property": "effective masses", "method": {"name": "r²SCAN+rVV10 without spin–orbit coupling or phonons, as the bare bands' conductivity masses, averaged over each edge's carriers at 300 K", "program": "The DFT code and BoltzTraP2 26.3.1", "known_error": "In our tests against HSE06 with spin–orbit coupling, r²SCAN's mean masses were 8% off for the electrons of 12 semiconductors and 13% off for the holes of nine, which were mostly too light."}, "notes": ["A carrier's mass is the harmonic mean over directions.", "The distance to the next band is the least at one k-point, among the states within 0.1 eV of the edge.", "Coordinates of k are in the reciprocal axes of the conventional cell.", "The remaining notes are on the crystal's structure and ground state.", "The gap in r²SCAN+rVV10 is typically 20 to 30% too narrow, by our tests."], "structure": {"cell": {"a": 6.735, "b": 6.825, "c": 8.566, "beta": 107.56}, "sites": [["K", "2e", 0.2392, 0.25, 0.4387], ["Ca", "2e", 0.2766, 0.25, 0.9484], ["Ta", "2e", 0.727, 0.25, 0.8204], ["S", "2e", 0.9307, 0.25, 0.0824], ["S", "2e", 0.9282, 0.25, 0.6512], ["S", "4f", 0.4983, 0.007, 0.2224]], "relaxed_in": "r²SCAN+rVV10", "starting_structure": "a calculated one from the Alexandria database"}, "values": {"electron_mass_mₑ": 1.3, "electron_masses_by_direction_mₑ": {"along b": 0.69, "at 18° from c": 1.6, "at 18° from the normal to the bc plane": 4.3}, "electron_density_of_states_mass_mₑ": 1.8, "effective_density_of_conduction_states_at_300_K_per_cm3": 5.9e+19, "conduction_bottom_at": "Γ", "distance_to_the_next_conduction_band_eV": 0.26, "hole_mass_mₑ": 1.4, "hole_masses_by_direction_mₑ": {"along b": 0.56, "at 20° from a": 3.9, "at 7° from [101]": 6.8}, "hole_density_of_states_mass_mₑ": 3.1, "effective_density_of_valence_states_at_300_K_per_cm3": 1.4e+20, "valence_top_at": "near k = (0.37, 0, 0.2)", "distance_to_the_next_valence_band_eV": 0.03}, "ground_state": {"method": "r²SCAN+rVV10", "program": "dft", "energy_above_hull_meV_per_atom": 36, "magnetic_order": "none"}, "run_times": {"this_property": ["r²SCAN+rVV10 single point with band energies, 5 runs (14 atoms, 24 k-points): from 8 s (bands at 48 k-points) to 54 s (bands at 320 k-points) on 16 vCPUs, summing to 1.7 min.", "r²SCAN+rVV10 single point with band energies (14 atoms, 24 k-points, bands at 1 k-point): 11 s on 4 vCPUs (Intel Xeon).", "BoltzTraP2, band interpolation and Boltzmann transport (14 atoms, 7 bands, 499 irreducible k-points): 6 s on 4 vCPUs (AMD EPYC).", "Together these used 28 vCPU-minutes."]}}